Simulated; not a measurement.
{"formula": "Nb3Ge", "space_group": "Pm-3n", "property": "dilute substitutional solute", "of": {"solute": "B", "on_the_site_of": "Ge"}, "method": {"name": "r²SCAN supercell, relaxed in a fixed cell and corrected for its strain", "program": "dft", "known_error": "In pure non-magnetic metals, plain r²SCAN missed 22 measured heats of solution by 0.13 eV on average and up to 0.5, 32 changes of volume by 0.6 Å³ and up to 3.8, with transition metals' the worst, and 18 bindings with a vacancy by 0.07 eV and up to 0.2, and all three heats at saturation were 0.3 to 0.7 eV too high; no compound was checked; no magnet was checked in this functional."}, "notes": ["One atom of B took the place of one of Ge in a ferromagnetic supercell of 64 atoms that repeats every 10.3 Å, and the atoms were relaxed in the fixed cell.", "The remaining notes are on the crystal's structure and ground state.", "A real form can lie above another if it is made at high pressure or temperature. DFT can also misrank two forms, as r²SCAN puts rutile above anatase, and hcp Co above bcc."], "caution": "The crystal's structure or ground state is in some doubt; see the notes after the results.", "structure": {"cell": {"a": 5.147}, "sites": [["Nb", "6c", 0.25, 0, 0.5], ["Ge", "2a", 0, 0, 0]], "relaxed_in": "r²SCAN", "starting_structure": "a calculated one from the Materials Project"}, "values": {"replaces": "Ge", "heat_of_solution_from_its_element_eV": 0.7, "chemical_potential_of_the_replaced_atom_for_that_heat_from_its_element_eV": -1.53, "heat_of_solution_at_saturation_eV": 2.63, "change_of_volume_Å3_per_solute_atom": -7.1}, "ground_state": {"method": "r²SCAN", "program": "dft", "energy_above_hull_meV_per_atom": 50, "magnetic_order": "ferromagnetic", "kind_of_order_is_decided_in_this_method": false}, "notes_on_the_results": {"notes": ["Its heat of solution on Ge is 0.70 eV, counted from α-rhombohedral B (space group R-3m). By these energies the host lies above a mixture of other phases, and so can't grow in equilibrium. The conditions that those would set stand in for its growth, with a chemical potential, counted from the element at 0 K, of −1.53 eV for Ge. At saturation the heat on Ge is 2.63 eV, with chemical potentials, counted from the elements at 0 K, of −1.93 eV for B and −1.53 eV for Ge, in equilibrium with elemental Nb, solid Nb₂Ge from Alexandria and solid Nb₅GeB₂ (structure by analogy). That heat depends on how stable solid Nb₂Ge and solid Nb₅GeB₂ really are, for which only a predicted structure was used. The higher the heat at saturation, the less dissolves there. The other elements' sites weren't calculated, and may be cheaper. The host lies 50 meV per atom above its competing phases of other formulas, and is taken as level with them for the chemical potentials, which is a convention: setting them by the host and some of those phases could move a heat by many times that much.", "Relaxing moves the nearest atoms: 12 Nb by 0.10 Å inwards. The B stays on the site, and as nearest neighbours has 12 Nb at 2.78 Å. By the cell's stress and the host's bulk modulus, each atom of B would shrink the crystal by 7.1 Å³, or 42% of a mean atom's volume. For the fixed cell's strain, 0.02 eV has been taken off its energy there. This state has no moments, and no run started with one on the solute.", "No site between the atoms was calculated, and B usually prefers one in a metal. The cell was relaxed again after the B had been pushed 0.3 Å off its place, so that no symmetry could hold it. That gained no more than 0.02 eV. A lower form may still have been missed. Zero-point motion and the entropy of vibrations are left out.", "The remaining notes are on the crystal's structure and ground state.", "Another structure of this formula, one from the Materials Project in space group P4_2/n, lies 42 meV per atom below the crystal.", "The magnetic order is undecided, since the lowest states are too close to rank with confidence. DFT often gives a metal weak moments that the real one lacks, so this one's may not be real."]}, "run_times": {"this_property": ["Choice of a supercell: 3 s on 16 vCPUs (AMD EPYC).", "r²SCAN single point, 2 runs (8 atoms, 1,024 k-points, spin-polarised): 19 to 21 s each on 4 vCPUs (AMD EPYC).", "r²SCAN single point, 4 runs (8 atoms, 1,024 k-points, spin-polarised): 31 to 42 s each on 4 vCPUs (AMD EPYC), summing to 2.3 min.", "r²SCAN single point (64 atoms, 128 k-points): 41 s on 16 vCPUs (AMD EPYC).", "r²SCAN relaxation in a fixed cell, 5 runs (64 atoms, 3×3×3 k-mesh): from 49 s (spin-polarised, 3 steps) to 2.5 min (6 steps) on 16 vCPUs (AMD EPYC), summing to 6.5 min.", "Together these used 2.1 vCPU-hours.", "Its runs, timed or not, include those on the perfect crystal, but not any shared ones behind its elements' energies and its competing phases."]}}